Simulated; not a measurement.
{"formula": "Zr2IrIn", "space_group": "P4/mmm", "property": "optical response and colour of a metal", "method": {"name": "r²SCAN", "program": "dft", "known_error": "In our tests on 21 metals, its reflectance near 633 nm missed the measured one by 4 percentage points in the median, but by 19 to 28 in copper, TiN and AuAl₂, and in an earlier test by 38 in VN."}, "notes": ["The spectrum is that of independent particles, without local fields or spin–orbit coupling. The free electrons' damping isn't calculated, but taken as 0.1 eV. The transitions between bands are smeared by 0.1 eV, and their lifetimes, which would smooth peaks and dips, are left out.", "A reflectance is a flat surface's at normal incidence, and the colour is that of its mirror reflection in daylight. They and ε are means over polarisations. The film is free-standing and has that mean ε, and the sunlight is AM1.5G. The sphere is far smaller than the wavelength, and a value for a range is a mean over photon energy.", "These are the figures of the magnetic order that is given, and can change much with that order. The plasma energy and colour can be far off if the moments are false.", "The lowest plasmon is taken as the first energy at which ε₁ rises through zero with an ε₂ under 2, or under 5 if that zero is sharp. The strongest peak of energy loss can lie far higher. Over 8 eV ε₁ often grazes zero, so the plasmon can be many eV wide, and another zero could have counted. Its energy hasn't been tested against measurement."], "caution": "The crystal's structure or ground state is in some doubt; see the notes after the results.", "structure": {"cell": {"a": 3.073, "c": 8.418}, "sites": [["Zr", "2g", 0, 0, 0.2171], ["Ir", "1c", 0.5, 0.5, 0], ["In", "1d", 0.5, 0.5, 0.5]], "relaxed_in": "r²SCAN", "starting_structure": "a calculated one from the Alexandria database"}, "values": {"unscreened_plasma_energy_of_free_electrons_eV": 3.55, "least_unscreened_plasma_energy_over_polarisations_eV": 2.29, "polarisation_of_plasmon_and_onset": "across c", "lowest_plasmon_eV": 13.7, "interband_onset_eV": null, "reflectance_percent": {"450 nm": 50, "550 nm": 51, "633 nm": 52, "650 nm": 53}, "permittivity_at_633_nm": {"ε1": 3.3, "ε2": 21}, "interband_ε2": {"0.5 eV": 31, "0.75 eV": 34, "1 eV": 40, "1.25 eV": 31, "1.5 eV": 28, "2 eV": 21, "3 eV": 16, "5 eV": 15}, "colour_CIELAB": {"L*": 77, "a*": 0, "b*": 1, "C*": 1}, "sunlight_absorbed_by_an_opaque_piece_percent": 45, "daylight_through_a_10_nm_film_percent": 22, "width_of_hyperbolic_range_eV": 0.0, "absorption_of_a_small_sphere_in_water_um2_per_um3": {"400 to 700 nm": 12, "700 to 1350 nm": 4.2}, "mean_interband_ε2_from_800_to_2500_nm": 33}, "ground_state": {"method": "r²SCAN", "program": "dft", "energy_above_hull_meV_per_atom": 85, "magnetic_order": "antiferromagnetic"}, "notes_on_the_results": {"notes": ["The free electrons' plasma energy is 3.55 eV (4.0 across c and 2.3 along c). The plasmon is given for light polarised across c, where the crystal conducts best. That polarisation's ε₁ first rises through zero at 0.58 eV, but with an ε₂ of 39 that is too damped to count as a plasmon. The lowest zero that is sharp, or has little loss, is the plasmon at 13.70 eV.", "Up to 8 eV, the mean ε₂ of the transitions between bands has a local peak of 40 at 1.0 eV. For light polarised across c, the ε₂ of the transitions between bands is already over 1 at 0.3 eV, the lowest energy that is looked at, so no onset is given. A clear window, in which it stays under 1 just above the plasmon, is looked for only where the plasmon lies under 5 eV.", "At 633 nm, depending on the polarisation, it reflects 55% across c and 47% along c, a contrast of 8 points.", "The absorption of a small sphere of it in water has no strong, clear peak between 0.5 and 5 eV, but rises to 33 μm² per μm³ by 5 eV. The sphere's plasmon needs ε₁ near −3.5 and a small ε₂.", "From 4.45 eV to 5.28 eV, ε₁ is negative for one polarisation and positive for another, and that is the widest of several such stretches. But to count as hyperbolic it has to be larger in size than ε₂ in both, and no such range is 0.05 eV wide. Within that stretch it comes nearest at 5.00 eV, where ε is −4.2 + 15i across c and 3.7 + 14i along c.", "The remaining notes are on the crystal's structure and ground state.", "DFT often gives a metal weak moments that the real one lacks, so this one's may not be real."]}, "run_times": {"this_property": ["r²SCAN single point with independent-particle optics (8 atoms, 1,350 k-points, 132 bands, k·p interpolation between the k-points, spin-polarised): 2.4 min on 16 vCPUs (Intel Xeon)."]}}